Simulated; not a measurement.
{"material": "amorphous SiO₂/largely crystalline HfO₂ with an oxide layer of 50% Hg and 50% Mo", "family": "dipole layers between amorphous silica and largely crystalline hafnia", "design": {"dopant": "Mo", "codopant": "Hg", "share": 50}, "added_cations_1e14_per_cm2": {"Hg": 3.63, "Mo": 3.63}, "method": "Learned potentials made this structure. NEP89 quenched the two films, and PET-MAD relaxed them, and then, with every mass set to 25 u, melted the middle of the stack at 5000 K, held it at 3200 K for 4.5 ps, cooled it to 1400 K in 9 ps and then to 100 K, and relaxed it. r²SCAN at 500 eV (PAW, Γ point, dipole correction) then relaxed it for up to 12 steps, towards 0.12 eV/Å. Atoms tagged 0 stayed where the potentials put them, and those tagged 2 moved as one body. The undoped stacks' and crystalline oxides' values were calculated beforehand in the DFT code, with the same PAW files. A threshold shift is the vacuum step of a blank, which is the same stack with a layer of HfO₂, less this stack's.", "check_against_measurements": "This method missed its check: for six elements, differences between mean shifts were 0.32 V off, where 0.25 was allowed and predicting no change gives 0.44. That supports a large change's direction, and not its size. The other quantities are unchecked. No measured shift was compared for Hg. No measured shift was compared for Mo.", "limits": "There is no silicon channel, gate metal or fixed charge, and the layer was put at the interface by hand. The potentials have no explicit long-range electrostatics. PET-MAD's energies favour large dipoles more than r²SCAN's do, so it probably exaggerates differences between layers. The slab's free faces can set its gap. The melt's height is fixed by an assumed volume for each oxide, which the added thickness mostly repeats.", "note": "This is one small glass. Its step scatters from glass to glass by 0.6 to 1.2 V, depending on the layer, so only the mean of many is a prediction. A state's shares are as the DFT code divides it among the atoms, and another division would give other shares.", "zero_of_the_shifts": "The blank only adds HfO₂ to HfO₂, which should shift nothing, yet its vacuum step lies 0.26 ± 0.05 V from that of the stack with no layer, for an unknown cause. So the zero of these shifts is unsure by about that much, and those from the blank were mostly more negative than the measured ones.", "threshold_shift_of_all_cells_V": {"mean": -0.669, "standard_error": 0.073, "cells": 98, "mean_from_the_stack_with_no_layer": -0.416}, "r2SCAN": {"vacuum_step_hafnia_less_silica_eV": -1.101, "slab_gap_eV": 2.224, "highest_filled_state_shares": {"O": 0.94, "Si": 0.0, "Hf": 0.05, "Hg": 0.0, "Mo": 0.0}, "lowest_empty_state_shares": {"O": 0.37, "Si": 0.0, "Hf": 0.03, "Hg": 0.04, "Mo": 0.56}, "threshold_shift_V": -0.492, "largest_force_left_eV_per_angstrom": 0.101, "dopants": {"Hg": {"effective_coordination_number": 2.15, "oxygen_bond_angstrom": 2.026, "share_of_its_oxygens_on_Si": 0.25, "share_of_its_oxygens_on_Hf": 0.38}, "Mo": {"effective_coordination_number": 4.05, "oxygen_bond_angstrom": 1.79, "share_of_its_oxygens_on_Si": 0.0, "share_of_its_oxygens_on_Hf": 0.61}}, "Si_O_Si_bridges": 47, "oxygens_on_one_Si": 2, "O_O_bonds": 0}, "structure_from_the_learned_potentials": {"cell_angstrom": [10.5, 10.5, 30.0], "elements": "O O O Si O Si O Si O O O Si Si O Si O Si O O Si O O O Si Si O O O Si Si O Si O Si O Si O Si O Si O O Si O Si O O O O Si O O O O O O O O O O Si O Si O Si O O O O O Si O O O O O Hf O Hf Hf Hf Hf O O O O Hf O O Hf O O Hf O O Hf O O Hf O O O Hf O O O O Hf O Hf Hf O O O Hf O Hf O Hf O Hf O O Hf O O O O O O O O O O Hf Hf O Hf O Hf O O Hf O Hg O O Hg O Mo O Hg Mo O O O Mo Hg O O O O O O Mo O O O", "tags": "000101100101110000010110110111000110101010011011010010101100001101010001111121112211212122222212221121112121221222111212111222212112112122122112111111111111111111111111", "positions_angstrom": [[5.747, 2.725, 7.692], [1.735, 3.892, 5.724], [0.318, 4.396, 7.87], [6.161, 3.165, 9.243], [6.294, 5.914, 7.552], [4.229, 4.613, 11.272], [1.326, 3.86, 10.104], [0.259, 4.372, 6.243], [9.318, 0.576, 5.462], [8.198, 5.576, 12.271], [5.131, 6.697, 5.456], [9.839, 8.743, 11.313], [0.592, 5.052, 9.294], [0.716, 2.147, 12.05], [8.843, 1.992, 6.122], [10.344, 5.91, 5.839], [7.461, 5.685, 8.654], [9.013, 8.357, 6.102], [1.593, 8.544, 7.826], [6.729, 8.994, 11.143], [6.5, 4.325, 5.501], [5.691, 8.961, 9.876], [10.194, 10.096, 12.164], [5.953, 2.95, 6.103], [1.624, 7.981, 9.314], [6.413, 7.679, 12.113], [3.918, 0.04, 8.689], [9.776, 5.51, 10.166], [9.743, 5.776, 11.778], [4.29, 8.967, 9.054], [9.634, 3.344, 5.632], [9.035, 6.769, 6.304], [1.346, 0.962, 8.494], [1.403, 3.596, 11.702], [9.8, 1.051, 10.053], [6.416, 5.857, 5.923], [0.398, 8.642, 10.109], [2.049, 9.017, 6.343], [6.123, 2.276, 13.088], [10.226, 0.905, 8.525], [6.987, 6.348, 10.048], [4.352, 7.884, 7.795], [3.193, 3.701, 6.452], [1.5, 6.38, 9.193], [6.782, 6.136, 11.65], [0.735, 9.336, 5.486], [3.032, 8.466, 9.981], [3.46, 6.038, 11.104], [9.304, 1.963, 7.691], [6.93, 1.527, 11.926], [8.743, 6.346, 7.876], [9.842, 10.011, 7.798], [0.397, 4.768, 12.338], [4.4, 3.028, 5.538], [6.575, 10.411, 11.903], [3.531, 5.275, 6.933], [4.849, 3.952, 9.903], [3.038, 3.679, 12.01], [7.236, 1.981, 5.787], [2.794, 10.474, 6.451], [9.833, 9.723, 6.198], [7.792, 6.409, 5.348], [9.969, 1.151, 11.653], [8.548, 1.7, 12.196], [3.943, 6.858, 6.559], [6.567, 2.068, 10.385], [7.516, 4.09, 8.971], [8.315, 8.829, 10.746], [2.828, 7.73, 5.745], [3.059, 2.506, 7.574], [2.815, 0.906, 7.803], [0.818, 10.227, 15.479], [9.225, 0.192, 20.667], [7.599, 0.028, 18.589], [5.772, 9.25, 17.184], [10.358, 7.255, 18.824], [0.585, 5.556, 24.221], [2.318, 2.699, 20.98], [2.391, 3.846, 19.19], [0.626, 1.229, 20.565], [2.336, 8.22, 23.117], [7.583, 5.557, 24.221], [1.322, 2.034, 18.779], [9.453, 2.582, 21.002], [7.585, 6.809, 22.638], [4.109, 2.612, 18.98], [9.334, 8.22, 23.119], [5.834, 2.709, 20.916], [7.582, 4.085, 22.834], [5.831, 2.969, 23.123], [0.583, 9.335, 22.834], [9.332, 4.409, 24.649], [7.585, 0.304, 24.227], [7.582, 1.558, 22.646], [9.475, 2.436, 17.43], [0.584, 0.303, 24.228], [5.838, 9.657, 24.649], [2.334, 4.407, 24.651], [9.019, 6.866, 17.334], [2.397, 0.152, 20.87], [7.586, 9.338, 22.83], [7.574, 7.975, 18.994], [7.58, 6.494, 20.523], [4.033, 5.118, 18.871], [5.829, 1.601, 24.6], [5.917, 5.386, 20.418], [2.332, 6.849, 24.589], [0.341, 6.298, 20.601], [5.834, 6.852, 24.591], [4.082, 5.556, 24.219], [5.69, 3.888, 18.889], [4.08, 4.083, 22.831], [9.332, 9.655, 24.652], [9.335, 1.599, 24.6], [2.502, 9.193, 19.413], [9.362, 7.971, 21.018], [5.766, 9.18, 19.375], [2.331, 1.597, 24.602], [9.322, 9.182, 19.393], [5.831, 4.411, 24.645], [4.151, 1.317, 20.545], [5.858, 7.913, 20.996], [4.148, 7.871, 19.105], [2.332, 2.966, 23.126], [0.583, 6.808, 22.636], [4.084, 6.809, 22.636], [2.336, 9.654, 24.647], [7.653, 3.078, 19.101], [9.336, 6.85, 24.593], [1.688, 4.896, 14.51], [2.257, 7.891, 20.913], [0.584, 1.556, 22.644], [2.198, 5.391, 20.539], [5.965, 3.772, 16.897], [9.332, 2.968, 23.125], [4.063, 6.438, 20.47], [4.081, 1.557, 22.644], [5.836, 8.22, 23.117], [0.193, 4.424, 19.142], [4.086, 0.304, 24.227], [4.088, 9.336, 22.833], [9.17, 5.402, 20.97], [7.678, 1.59, 20.543], [0.584, 4.083, 22.834], [2.921, 6.951, 12.783], [2.202, 8.58, 17.269], [5.619, 5.075, 12.092], [1.042, 1.1, 17.005], [2.437, 8.086, 14.392], [2.895, 4.4, 15.6], [10.09, 7.345, 12.154], [6.116, 2.911, 15.034], [7.473, 9.688, 16.874], [7.518, 0.298, 15.607], [4.091, 10.38, 19.046], [7.947, 5.531, 18.544], [9.212, 3.936, 18.224], [5.837, 6.638, 15.846], [3.4, 2.804, 15.183], [0.644, 10.006, 19.142], [0.066, 7.324, 15.851], [4.172, 5.726, 15.343], [5.993, 0.209, 20.664], [2.086, 4.29, 17.205], [1.35, 8.525, 15.741], [9.237, 9.065, 17.239], [9.467, 4.96, 16.731], [7.524, 7.694, 16.128]]}, "structure_after_r2SCAN": {"cell_angstrom": [10.5, 10.5, 30.0], "elements": "O O O Si O Si O Si O O O Si Si O Si O Si O O Si O O O Si Si O O O Si Si O Si O Si O Si O Si O Si O O Si O Si O O O O Si O O O O O O O O O O Si O Si O Si O O O O O Si O O O O O Hf O Hf Hf Hf Hf O O O O Hf O O Hf O O Hf O O Hf O O Hf O O O Hf O O O O Hf O Hf Hf O O O Hf O Hf O Hf O Hf O O Hf O O O O O O O O O O Hf Hf O Hf O Hf O O Hf O Hg O O Hg O Mo O Hg Mo O O O Mo Hg O O O O O O Mo O O O", "tags": "000101100101110000010110110111000110101010011011010010101100001101010001111121112211212122222212221121112121221222111212111222212112112122122112111111111111111111111111", "positions_angstrom": [[5.747, 2.725, 7.692], [1.735, 3.892, 5.724], [0.318, 4.396, 7.87], [6.222, 3.098, 9.22], [6.294, 5.914, 7.552], [4.265, 4.566, 11.207], [1.298, 3.848, 10.096], [0.259, 4.372, 6.243], [9.318, 0.576, 5.462], [8.188, 5.554, 12.289], [5.131, 6.697, 5.456], [9.845, 8.702, 11.321], [0.574, 5.046, 9.3], [0.779, 2.097, 12.032], [8.843, 1.992, 6.122], [10.344, 5.91, 5.839], [7.461, 5.685, 8.654], [9.013, 8.357, 6.102], [1.593, 8.544, 7.826], [6.752, 8.964, 11.121], [6.5, 4.325, 5.501], [5.684, 8.942, 9.88], [10.204, 10.054, 12.174], [5.953, 2.95, 6.103], [1.608, 7.974, 9.305], [6.414, 7.661, 12.11], [3.918, 0.04, 8.689], [9.765, 5.485, 10.186], [9.747, 5.734, 11.804], [4.292, 8.968, 9.041], [9.634, 3.344, 5.632], [9.035, 6.769, 6.304], [1.346, 0.962, 8.494], [1.41, 3.579, 11.688], [9.828, 1.003, 10.056], [6.416, 5.857, 5.923], [0.401, 8.634, 10.113], [2.049, 9.017, 6.343], [6.167, 2.321, 12.853], [10.226, 0.905, 8.525], [6.994, 6.339, 10.051], [4.352, 7.884, 7.795], [3.193, 3.701, 6.452], [1.472, 6.379, 9.191], [6.784, 6.11, 11.647], [0.735, 9.336, 5.486], [3.021, 8.474, 9.964], [3.625, 5.988, 10.79], [9.304, 1.963, 7.691], [7.015, 1.481, 11.8], [8.743, 6.346, 7.876], [9.842, 10.011, 7.798], [0.358, 4.681, 12.373], [4.4, 3.028, 5.538], [6.628, 10.378, 11.88], [3.531, 5.275, 6.933], [4.924, 3.797, 9.934], [3.042, 3.694, 11.933], [7.236, 1.981, 5.787], [2.794, 10.474, 6.451], [9.833, 9.723, 6.198], [7.792, 6.409, 5.348], [10.024, 1.111, 11.652], [8.604, 1.686, 12.153], [3.943, 6.858, 6.559], [6.708, 1.92, 10.228], [7.516, 4.09, 8.971], [8.329, 8.781, 10.73], [2.828, 7.73, 5.745], [3.059, 2.506, 7.574], [2.815, 0.906, 7.803], [1.446, 10.752, 14.786], [9.933, 0.585, 20.024], [8.348, 0.497, 17.929], [6.516, 9.698, 16.517], [11.064, 7.674, 18.138], [1.296, 5.946, 23.542], [3.014, 3.1, 20.311], [3.079, 4.266, 18.55], [1.326, 1.64, 19.89], [3.047, 8.61, 22.437], [8.295, 5.946, 23.542], [2.041, 2.465, 18.099], [10.168, 2.976, 20.317], [8.296, 7.198, 21.958], [4.795, 3.024, 18.312], [10.045, 8.609, 22.44], [6.538, 3.112, 20.234], [8.293, 4.474, 22.154], [6.542, 3.359, 22.444], [1.294, 9.725, 22.154], [10.044, 4.798, 23.969], [8.296, 0.694, 23.548], [8.293, 1.948, 21.966], [10.163, 2.871, 16.743], [1.295, 0.693, 23.548], [6.55, 10.047, 23.969], [3.045, 4.796, 23.971], [9.727, 7.303, 16.644], [3.105, 0.555, 20.186], [8.298, 9.727, 22.15], [8.294, 8.418, 18.306], [8.285, 6.921, 19.843], [4.717, 5.523, 18.235], [6.54, 1.99, 23.92], [6.617, 5.816, 19.768], [3.043, 7.238, 23.909], [1.022, 6.696, 19.925], [6.545, 7.241, 23.912], [4.794, 5.946, 23.54], [6.386, 4.302, 18.304], [4.792, 4.473, 22.152], [10.043, 10.045, 23.972], [10.047, 1.988, 23.92], [3.205, 9.608, 18.728], [10.075, 8.372, 20.334], [6.467, 9.59, 18.684], [3.042, 1.986, 23.922], [10.04, 9.604, 18.726], [6.542, 4.8, 23.966], [4.851, 1.713, 19.862], [6.566, 8.329, 20.309], [4.859, 8.278, 18.408], [3.043, 3.356, 22.446], [1.295, 7.198, 21.956], [4.795, 7.199, 21.956], [3.048, 10.044, 23.967], [8.359, 3.504, 18.448], [10.047, 7.239, 23.914], [2.328, 5.602, 13.918], [2.984, 8.296, 20.226], [1.295, 1.946, 21.964], [2.882, 5.801, 19.89], [6.688, 4.262, 16.331], [10.043, 3.358, 22.445], [4.745, 6.862, 19.798], [4.792, 1.947, 21.964], [6.548, 8.61, 22.437], [0.848, 4.82, 18.495], [4.797, 0.693, 23.547], [4.8, 9.726, 22.153], [9.852, 5.812, 20.305], [8.396, 1.983, 19.865], [1.295, 4.473, 22.154], [3.369, 7.272, 12.309], [2.863, 9.057, 16.604], [5.61, 5.069, 12.093], [1.719, 1.562, 16.334], [3.122, 8.694, 13.739], [3.47, 5.051, 15.078], [10.084, 7.306, 12.15], [6.545, 3.224, 14.618], [8.222, 10.154, 16.222], [8.253, 0.773, 14.964], [4.794, 10.787, 18.36], [8.65, 5.981, 17.868], [9.887, 4.366, 17.54], [6.518, 7.176, 15.306], [3.957, 3.447, 14.684], [1.347, 10.447, 18.472], [0.766, 7.821, 15.141], [4.778, 6.329, 14.979], [6.7, 0.619, 19.971], [2.616, 4.918, 16.638], [2.003, 9.062, 15.077], [9.977, 9.52, 16.567], [10.151, 5.404, 16.05], [8.263, 8.163, 15.447]]}, "run_times": ["melt and quench of 2 cells with the learned potential PET-MAD, 64 runs (168 atoms): 3,523 to 6,731 s each on 4 vCPUs (AMD EPYC, Intel Xeon).", "r²SCAN relaxation, 121 runs (168 atoms): 166 to 1,417 s each on 16 vCPUs (AMD EPYC, Intel Xeon).", "HSE06 single point, 3 runs (168 atoms): 482 to 1,076 s each on 16 vCPUs (AMD EPYC, Intel Xeon)."]}